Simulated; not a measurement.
{"formula": "Sr2P6O17", "space_group": "P2_1", "property": "point defect", "of": {"defect": "F on O's site", "site": ["O", "2a", 0.2269, 0.979, 0.0359]}, "method": {"name": "HSE06 supercell at one k-point, with the atoms held where r²SCAN left them after a search in PBEsol, and corrected for its size", "program": "VASP 6.6.1, with our DFT code for the band gap and the permittivities, and pydefect 0.10.1 for the correction"}, "notes": ["Charges from +1 to −1 were calculated, in a supercell of 100 atoms whose images lie 8.7 Å apart. There, at one mean-value k-point, away from Γ, VASP relaxed 13 defect structures with PBEsol, and then, with r²SCAN, the best at each charge that the defect held. A relaxation stops, often at its first step in the second functional, once it is predicted to gain under 4 meV more in the first or 8 meV in the second, and that gain is counted. One that runs out of steps may have up to 50 meV left. The size correction (after Kumagai and Oba) uses a static permittivity of 5.6 to 7.1 by axis. Of three sites it is on the one that is lowest at a charge of +1, by 0.02 and 1.52 eV in PBEsol. Its other charges were started only there, and on another site its levels may differ. Of the 17 sites that O has, only three were calculated.", "Only the nearest neighbours are listed, so longer bonds may be left out.", "The remaining notes are on the crystal's structure and ground state.", "The gap in r²SCAN is typically 20 to 30% too narrow, by our tests."], "caution": "Some of these results are doubtful; see the notes after them.", "structure": {"cell": {"a": 7.189, "b": 13.318, "c": 7.204, "beta": 105.33}, "sites": [["Sr", "2a", 0.19, 0, 0.3784], ["Sr", "2a", 0.2155, 0.7143, 0.6716], ["P", "2a", 0.0134, 0.7799, 0.1016], ["P", "2a", 0.2425, 0.4595, 0.0228], ["P", "2a", 0.2592, 0.4911, 0.4466], ["P", "2a", 0.318, 0.2695, 0.4985], ["P", "2a", 0.3243, 0.9666, 0.8817], ["P", "2a", 0.34, 0.1811, 0.8839], ["O", "2a", 0.079, 0.8212, 0.3], ["O", "2a", 0.0946, 0.552, 0.4727], ["O", "2a", 0.1238, 0.1846, 0.8908], ["O", "2a", 0.1443, 0.5239, 0.8617], ["O", "2a", 0.1464, 0.7505, 0.9882], ["O", "2a", 0.1521, 0.3537, 0.031], ["O", "2a", 0.1693, 0.1924, 0.4134], ["O", "2a", 0.2064, 0.3754, 0.4618], ["O", "2a", 0.2269, 0.979, 0.0359], ["O", "2a", 0.2553, 0.5065, 0.2223], ["O", "2a", 0.2469, 0.9033, 0.7091], ["O", "2a", 0.3517, 0.076, 0.7856], ["O", "2a", 0.3634, 0.2614, 0.7338], ["O", "2a", 0.4564, 0.5155, 0.5623], ["O", "2a", 0.455, 0.435, 0.0198], ["O", "2a", 0.479, 0.1921, 0.0709], ["O", "2a", 0.4942, 0.7748, 0.5459]], "relaxed_in": "r²SCAN", "starting_structure": "a measured one from the Crystallography Open Database"}, "values": {"host_band_gap_eV": 7.49, "stable_charges": [1, -1], "transition_levels": [{"charges": "+1/-1", "above_valence_band_eV": 4.33, "below_conduction_band_eV": 3.16}]}, "ground_state": {"method": "r²SCAN", "program": "our DFT code", "energy_above_hull_meV_per_atom": 0, "magnetic_order": "none"}, "notes_on_the_results": {"notes": ["VASP then ran HSE06 on three of the defect's structures and on the perfect cell, with the atoms held. Those are the states that were stable in r²SCAN or might become so, and the hybrid hasn't tested any other charge. The valence-band top is the perfect cell's highest level, moved by r²SCAN's step from its k-point to the true top, and the gap of 7.5 eV is HSE06's by our DFT code.", "As the Fermi level rises through the gap, the defect's charge goes from +1 to −1. (+1/−1) lies 4.33 eV above the valence-band top and 3.16 eV below the conduction-band bottom. It takes more than one electron at once (negative U), and there the charge 0 lies 0.70 eV higher.", "Counting from the valence-band top, the study from r²SCAN's energies, in the same gap, has (+1/−1) at 4.23 eV.", "At a charge of +1, it has 1 P at 1.54 Å, where O had 1 P at 1.47 Å. At a charge of −1, it has 1 P at 1.69 Å and 1 Sr at 2.56 Å, where O had 1 P at 1.47 Å and 1 Sr at 2.57 Å, and lies 1.2 Å off the site.", "HSE06 often makes so wide a gap too narrow, by a few tenths of an eV or, in the widest, by over 2 eV, so levels may lie further from one edge or both than is given, and one just inside the true gap may be missed."], "on_the_method": {"known_error": "Twenty donors' levels were 0.13 eV from measured ones on average, but the eight deeper than 0.1 eV were 0.3 off and the worst 1.2."}}, "run_times": {"this_property": ["Our DFT code, r²SCAN single point (50 atoms, 20 k-points): 15 s on 16 vCPUs (AMD EPYC).", "Our DFT code, HSE06 single point with band energies (50 atoms, 12 k-points, bands at 1 k-point): 4.1 min on 32 vCPUs (AMD EPYC).", "Our DFT code, r²SCAN single point with band energies (50 atoms, 32 k-points, bands at 4 k-points): 25 s on 16 vCPUs (AMD EPYC).", "Our DFT code, r²SCAN DFPT Γ-point phonons, permittivity and Born charges with their ground state (50 atoms, 20 k-points, further k-points of its own for the field's response): 7.2 min on 16 vCPUs (AMD EPYC).", "pydefect, finite-size charge corrections, 14 runs: 2 to 3 s each on 4 vCPUs, summing to 35 s.", "Its runs, timed or not, include those on the perfect crystal, and the semilocal search for the defect's structures."]}}